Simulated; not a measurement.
{"formula": "SrY2AgAu2In3", "space_group": "Amm2", "property": "orbital make-up of the electronic states", "method": {"name": "r²SCAN, with Löwdin's projections of the states", "program": "our DFT code", "known_error": "In our tests on 61 crystals, our DFT code and VASP agreed within 0.05 eV on a centre and 1 point on a share nine times in ten, but another choice of orbitals often changes a share by 10 to 60% of itself, and typically moves a centre by 0.1 eV, or by 0.3 for an early metal's d and 0.7 for a metal's p."}, "notes": ["Our DFT code projects the states on free atoms' orbitals, made orthogonal by Löwdin's method, and our own script averages over energy, so counts and shares are approximate.", "A shell's centre is the mean energy of the middle 80% of its filled states, over all its element's atoms, and its marks are the means around their 10% and 90% points. Its count includes its share of the bonds, so a formally empty shell has one too.", "Energies are from the Fermi level, and states are counted down to −12 eV, or −17 for Y 4d, In 5s and In 5p. A shell may have gaps between its marks, so its centre is a mean and needn't be a level. Weight in a distant band can pull a mark far out, and the centre too.", "Densities of states are of both spins, and are converged to about 5%, except beside narrow peaks and in dips. Those at the Fermi level are averaged over about 0.1 eV, so beside a steep edge they take in its tail.", "The rest of the states lies in shells that aren't named, such as most elements' outer s, or in no orbital, as between the atoms. Most metals' empty p shells aren't projected on, so their neighbours' counts and shares take in part of that weight.", "The empty d shell of Sr is projected on for the shares, and not for the counts.", "The d shells of Sr and Y are wide enough to take in part of the neighbours' states, so their weight in the filled states and at the Fermi level can be too high.", "These states are calculated without spin–orbit coupling, which would split Au 5d and In 5p."], "structure": {"cell": {"a": 3.885, "b": 13.881, "c": 7.962}, "sites": [["Sr", "2a", 0, 0, 0], ["Y", "4d", 0, 0.2032, 0.3885], ["Ag", "2a", 0, 0, 0.5886], ["Au", "4e", 0.5, 0.1742, 0.0952], ["In", "2b", 0.5, 0, 0.3341], ["In", "4e", 0.5, 0.1318, 0.7215]], "relaxed_in": "r²SCAN", "starting_structure": "a calculated one from the Open Quantum Materials Database"}, "values": {"filled_shells": {"Y 4d": {"electrons_per_atom": 2.1, "centre_eV": -2.38, "lower_mark_eV": -5.9, "upper_mark_eV": -0.2}, "Ag 4d": {"electrons_per_atom": 9.7, "centre_eV": -5.41, "lower_mark_eV": -6.1, "upper_mark_eV": -4.7}, "Au 5d": {"electrons_per_atom": 9.6, "centre_eV": -4.98, "lower_mark_eV": -5.4, "upper_mark_eV": -4.3}, "In 5s": {"electrons_per_atom": 1.3, "centre_eV": -5.63, "lower_mark_eV": -7.7, "upper_mark_eV": -2.0}, "In 5p": {"electrons_per_atom": 2.5, "centre_eV": -2.34, "lower_mark_eV": -5.8, "upper_mark_eV": -0.4}}, "states_at_the_fermi_level_per_eV_per_atom": 0.4, "mean_states_per_eV_per_atom_in_ranges_from_the_fermi_level": {"−1.5 to 0 eV": 0.52, "−0.3 to 0 eV": 0.57, "0 to 0.3 eV": 0.33, "0 to 1.5 eV": 0.44}, "shares_at_the_fermi_level_percent": {"Y 4d": 35, "In 5p": 30, "Sr 4d": 11, "Au 5d": 3, "In 5s": 3, "Ag 4d": 1, "the rest": 17}, "states_at_the_fermi_level_per_eV_per_atom_of_its_element": {"Sr 4d": 0.41, "Y 4d": 0.63, "Ag 4d": 0.041, "Au 5d": 0.055, "In 5s": 0.033, "In 5p": 0.36}}, "ground_state": {"method": "r²SCAN", "program": "our DFT code", "energy_above_hull_meV_per_atom": 34, "magnetic_order": "none"}, "notes_on_the_results": {"notes": ["Within 1.5 eV of the Fermi level the density of states, per eV and atom and averaged over about 0.1 eV, is highest (0.65) at the upper end of that range. Within 1.5 eV of the Fermi level it is lowest (0.29) at +0.35 eV."]}, "run_times": {"this_property": ["Our DFT code, r²SCAN single point with density of states, 2 runs (9 atoms, 225 k-points, 1,700-point k-mesh for the density of states): 52 to 64 s each on 16 vCPUs (AMD EPYC).", "Of these, the runs added for the analysis of the shells (methods run: r²SCAN) used 14 vCPU-minutes.", "Of these, the runs added for the analysis of the Fermi level (methods run: r²SCAN) used 17 vCPU-minutes.", "A calculation may also rest on runs that weren't added for it."]}}